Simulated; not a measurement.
{"formula": "TiOBr", "space_group": "Pmmn", "property": "a calculation that gave no result", "of": {"calculation": "magnetocrystalline anisotropy", "settings": {"functional": "r2SCAN", "self-consistent": false}}, "method": {"name": "magnetocrystalline anisotropy, for the crystal as relaxed in r²SCAN+U+rVV10 (U = 1.4 eV on Ti)", "program": "dft"}, "notes": ["The remaining notes are on the crystal's structure and ground state.", "r²SCAN+U+rVV10 can choose the wrong magnetic order, or give one to a crystal that really has none.", "A U can give moments to a compound with one d electron that really has none, as it does the metal SrVO₃, and VO₂, whose ions really pair."], "structure": {"origin_choice": 2, "cell": {"a": 3.522, "b": 3.777, "c": 8.505}, "sites": [["Ti", "2a", 0.25, 0.25, 0.1106], ["O", "2b", 0.25, 0.75, 0.0495], ["Br", "2b", 0.25, 0.75, 0.6706]], "relaxed_in": "r²SCAN+U+rVV10 (U = 1.4 eV on Ti)", "starting_structure": "a measured one from the Crystallography Open Database"}, "ground_state": {"method": "r²SCAN+U+rVV10", "program": "dft", "energy_above_hull_meV_per_atom": 0, "magnetic_order": "antiferromagnetic"}, "notes_on_the_results": {"notes": ["The anisotropy is not settled, since second variation couldn't be solved, and self-consistent runs alone aren't made for an order of so low a symmetry. The finest k-mesh has 72 points, with a smearing of 0.05 eV."]}, "run_times": {"this_calculation": ["r²SCAN single point with force-theorem magnetic anisotropy, stopped by an error (12 atoms, 48 k-points, spin-polarised): 17 s on 16 vCPUs (AMD EPYC).", "r²SCAN single point, 2 runs (12 atoms, spin-polarised): 13 s (48 k-points) and 36 s (72 k-points) on 4 vCPUs (AMD EPYC).", "pymatgen, Ewald sums of magnetic dipoles: 1 s on 4 vCPUs (AMD EPYC).", "Together these used 7.9 vCPU-minutes."]}}